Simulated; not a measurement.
{"formula": "PdAu", "space_group": "Pm-3m", "property": "optical response and colour of a metal", "method": {"name": "r²SCAN", "program": "dft", "known_error": "In our tests on 21 metals, its reflectance near 633 nm missed the measured one by 4 percentage points in the median, but by 19 to 28 in copper, TiN and AuAl₂, and in an earlier test by 38 in VN."}, "notes": ["The spectrum is that of independent particles, without local fields or spin–orbit coupling. The free electrons' damping isn't calculated, but taken as 0.1 eV. The transitions between bands are smeared by 0.1 eV, and their lifetimes, which would smooth peaks and dips, are left out.", "A reflectance is a flat surface's at normal incidence, and the colour is that of its mirror reflection in daylight. They and ε are means over polarisations. The film is free-standing and has that mean ε, and the sunlight is AM1.5G. The sphere is far smaller than the wavelength, and a value for a range is a mean over photon energy.", "r²SCAN puts the filled d bands of Au too high, so any transitions from them begin too low, in a true metal by some tenths of an eV.", "The lowest plasmon is taken as the first energy at which ε₁ rises through zero with an ε₂ under 2, or under 5 if that zero is sharp."], "caution": "The crystal's structure or ground state is in some doubt; see the notes after the results.", "values": {"unscreened_plasma_energy_of_free_electrons_eV": 6.45, "lowest_plasmon_eV": null, "interband_onset_eV": null, "reflectance_percent": {"450 nm": 52, "550 nm": 61, "633 nm": 66, "650 nm": 67}, "permittivity_at_633_nm": {"ε1": -11, "ε2": 16}, "interband_ε2": {"0.5 eV": 22, "0.75 eV": 16, "1 eV": 22, "1.25 eV": 27, "1.5 eV": 26, "2 eV": 15, "3 eV": 9.4, "5 eV": 4.5}, "plasmonic_quality_−ε1/ε2_at_633_nm": 0.66, "colour_CIELAB": {"L*": 82, "a*": 1, "b*": 8, "C*": 8}, "sunlight_absorbed_by_an_opaque_piece_percent": 34, "daylight_through_a_10_nm_film_percent": 30, "absorption_of_a_small_sphere_in_water_um2_per_um3": {"400 to 700 nm": 22, "700 to 1350 nm": 4.9}, "mean_interband_ε2_from_800_to_2500_nm": 23}, "structure": {"cell": {"a": 3.193}, "sites": [["Pd", "1a", 0, 0, 0], ["Au", "1b", 0.5, 0.5, 0.5]], "relaxed_in": "r²SCAN", "starting_structure": "a calculated one from the Alexandria database"}, "ground_state": {"method": "r²SCAN", "program": "dft", "energy_above_hull_meV_per_atom": 26, "magnetic_order": "none"}, "notes_on_the_results": {"notes": ["The mean ε₁ first rises through zero at 5.10 eV, but with an ε₂ of 4.4 that is too damped to count as a plasmon. With such a loss a zero counts only if its width is under a fifth of its energy, and this one's width is 3.93 eV. The mean ε has no plasmon up to 24 eV.", "Up to 8 eV, the mean ε₂ of the transitions between bands has a local peak of 27 at 1.3 eV. It is already over 1 at 0.3 eV, the lowest energy that is looked at, so no onset is given.", "The absorption of a small sphere of it in water has no strong, clear peak between 0.5 and 5 eV, but rises to 77 μm² per μm³ by 5 eV. The sphere's plasmon needs ε₁ near −3.5 and a small ε₂.", "The remaining notes are on the crystal's structure and ground state.", "The crystal lies 26 meV per atom above another structure of this formula, one from our own calculations in space group I4_1/amd."]}, "run_times": {"this_property": ["r²SCAN single point with independent-particle optics (2 atoms, 2,048 k-points, 16 empty bands): 24 s on 4 vCPUs (AMD EPYC)."]}}